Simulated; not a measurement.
{"formula": "Ce2PuSb2N2", "space_group": "C2/m", "property": "relaxed structure and formation energy", "method": {"name": "r²SCAN", "program": "dft", "known_error": "On compounds of Pa to Cm in our tests, with or without rVV10, it missed over 50 measured formation enthalpies by 0.07 to 0.08 eV per atom and 147 volumes by 2.2% on average."}, "notes": ["A learned potential took the relaxation's first steps, and DFT finished it. No distortion of lower symmetry was looked for, except any that an order of spins or orbitals brings, so the crystal may be unstable against one.", "The values with spin–orbit coupling rest on a further run, with no atom moved and the spins started along c. All the others leave it out. With Pa to Cm we haven't tested the coupling's effect on the formation energy against measurement, and it can differ much between functionals and between programs.", "The hull is built from a list of measured and predicted phases of these elements, in the same method. Most of those were relaxed by a learned potential and then loosely by DFT, which in a few left the potential's cell as it was.", "In our tests the cohesive energies of Th to Cm missed by up to 1 eV per atom.", "The density takes Pu's mass number as 244.", "Our list of phases has no other structure of this formula, so none was compared.", "r²SCAN leaves the 4f electron of trivalent Ce at the Fermi level, which can make an insulator a metal. A partly filled 4f shell has several states in r²SCAN, and a calculation can end in one that is up to 0.1 eV per atom above the lowest.", "A partly filled 5f shell has several states in r²SCAN, and a calculation can end in one that is up to 0.1 eV per atom above the lowest, with another gap and another ranking of the magnetic orders.", "The moments on plutonium are the spins alone, without the orbital moment, which opposes the spin and is usually as large or larger. The real moments on plutonium, and their order, may be quite different, or they may vanish.", "Plutonium has no stable isotope, so this crystal is radioactive.", "r²SCAN can choose the wrong magnetic order, or give one to a crystal that really has none."], "structure": {"cell": {"a": 12.482, "b": 4.068, "c": 7.3, "beta": 119.51}, "sites": [["Ce", "4i", 0.2035, 0, 0.7718], ["Pu", "2a", 0, 0, 0], ["Sb", "4i", 0.4427, 0, 0.6464], ["N", "4i", 0.1998, 0, 0.0794]], "relaxed_in": "r²SCAN", "before_relaxation": {"source": "a calculated one from the Alexandria database", "space_group": "C2/m", "cell": {"a": 12.309, "b": 4.066, "c": 7.406, "beta": 120.83}, "sites": [["Ce", "4i", 0.1996, 0, 0.7663], ["Pu", "2a", 0, 0, 0], ["Sb", "4i", 0.4375, 0, 0.6487], ["N", "4i", 0.1954, 0, 0.0768]]}}, "values": {"formation_energy_eV_per_atom": -1.381, "energy_above_hull_meV_per_atom": 16, "cohesive_energy_eV_per_atom": 5.07, "band_gap_eV": 0.22, "gap_is_direct": false, "least_direct_gap_eV": 0.23, "density_g_per_cm3": 8.19, "volume_Å3_per_atom": 23.04, "magnetic_order": "antiferromagnetic", "kind_of_order_is_decided_in_this_method": true, "net_moment_μB_per_formula_unit": 0.0, "formation_energy_with_spin_orbit_eV_per_atom": -1.404, "band_gap_with_spin_orbit_eV": 0.17, "dimensions_of_bonding": 3, "is_polar": false, "nearest_neighbours_Å": {"Pu–N": 2.26, "Ce–N": 2.27, "Pu–Sb": 3.08}, "neighbours": {"Ce": "3 N (1 at 2.27 and 2 at 2.34 Å), 5 Sb (2 at 3.36, 1 at 3.53 and 2 at 3.55 Å), 2 Ce at 3.57 Å and 1 Pu at 3.66 Å", "Pu": "2 N at 2.26 Å (180° apart), 4 Sb at 3.08 Å and 2 Ce at 3.66 Å", "Sb": "2 Pu at 3.08 Å, 1 Sb at 3.10 Å and 5 Ce (2 at 3.36, 1 at 3.53 and 2 at 3.55 Å)", "N": "1 Pu at 2.26 Å and 3 Ce (1 at 2.27 and 2 at 2.34 Å)"}, "lowest_mixture_of_other_formulas": [{"formula": "Ce2SbN2", "space_group": "I4/mmm", "share_of_atoms": 0.357, "formation_energy_eV_per_atom": -1.498, "structure_is_by_analogy": true}, {"formula": "Pu2SbN2", "space_group": "I4/mmm", "share_of_atoms": 0.357, "formation_energy_eV_per_atom": -1.283, "structure_is_by_analogy": true}, {"formula": "CeSb", "space_group": "Fm-3m", "share_of_atoms": 0.286, "formation_energy_eV_per_atom": -1.414, "structure_is_from": "the Materials Project"}], "energy_above_that_mixture_meV_per_atom": 16}, "notes_on_the_results": {"notes": ["Through its 3 N, Ce shares edges with 2 Ce, and corners with 2 Ce (Ce–N–Ce 121°). That count leaves out Pu and Sb.", "The formation energy is relative to fcc Ce, distorted δ-Pu (not its usual form, antiferromagnetic in r²SCAN, unlike the real metal), rhombohedral Sb and N₂ molecules.", "Its gap is called direct or indirect in the zone of the magnetic cell, which is twice as large as the crystal's primitive cell and folds its bands. r²SCAN puts the filled 5f levels of plutonium too high and the empty ones too low, so the real gap may be much wider than r²SCAN's.", "Spin–orbit coupling changes the gap by at most a third, and on average narrows the direct gaps by under a third of the least one, so the bands are taken not to be inverted by it."]}, "run_times": {"relaxation_and_ground_state": ["The learned potential PET-OMat, first guess at the structure, which DFT may not use (7 atoms): 10 s on 4 vCPUs (AMD EPYC).", "r²SCAN single point, 6 runs (7 atoms, spin-polarised): from 1.8 min (72 k-points) to 3.0 min (240 k-points, light settings) on 4 vCPUs (Intel Xeon), summing to 16 min.", "r²SCAN single point, 7 runs (spin-polarised): from 22 s (14 atoms, 120 k-points, light settings) to 61 s (14 atoms, 144 k-points) on 16 vCPUs, summing to 4.9 min.", "r²SCAN relaxation, 2 runs (spin-polarised, 8 steps): 77 s (14 atoms, 80 k-points) and 4.3 min (7 atoms, 240 k-points) on 16 vCPUs.", "r²SCAN single point with band energies, 3 runs (14 atoms, spin-polarised): from 61 s (36 k-points, bands at 12 k-points) to 2.5 min (144 k-points, bands at 127 k-points) on 16 vCPUs (Intel Xeon), summing to 4.9 min.", "r²SCAN+SOC single point with band energies, 2 runs (14 atoms, 36 k-points): 5.8 min (bands at 12 k-points) and 31 min (with a search for the band edges over many further k-points) on 16 vCPUs (Intel Xeon).", "Together these used 15 vCPU-hours."]}}